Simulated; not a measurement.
{"title": "A matched pair for the selective deposition of Ru: Ru(EtCp)(dmpd), with aniline as the inhibitor, on TiN(100) and on Si₃N₄", "precursor": "Ru(EtCp)(dmpd) [(2,4-dimethylpentadienyl)(ethylcyclopentadienyl)ruthenium]", "inhibitor": "aniline", "co-reactant": "H₂ [hydrogen]", "series": ["Selective deposition: each precursor, after aniline, on two surfaces. The first is bare TiN(100), and the second is amorphous Si₃N₄ with 4.3 NH₂ and 4.3 NH per nm²", "Selective deposition: Ru(EtCp)(dmpd) [(2,4-dimethylpentadienyl)(ethylcyclopentadienyl)ruthenium], after each inhibitor, on two surfaces. The first is bare TiN(100), and the second is amorphous Si₃N₄ with 4.3 NH₂ and 4.3 NH per nm²"], "method": "Plane-wave PAW DFT, on periodic slabs. Learned potentials quenched any glass and proposed the poses and paths, and r²SCAN+rVV10 refined the lowest, so it gives the structures, bond lengths and charges. The other functionals' energies are single points on those structures, with hybrids only where the slab has a gap. A lower pose or path may exist, and only a few sorts of first reaction were searched. On a layer those were up to three sorts at what is left of the surface, and one attack on the inhibitor.", "known_errors": "Such calculations failed our test of whether they predict a measured selectivity. A kinetic rule, which we fixed beforehand, turned their energies into a call of growth on one surface, on the other, or with no selectivity. It was right for 22 of 50 published cases (44%), where always saying “no selectivity” is right for 25. Of the 25 selective cases it got 6 and had 3 backwards, and it called 9 of the other 25 selective. Where all the functionals agreed it was right for 19 of 38. On 24 further cases it got 11, as does that same guess. This tests the slabs, the energies and that rule together, and says nothing of any one energy's accuracy. The simpler comparisons of rates that are given here weren't tested themselves, and neither they nor the methods' agreement should be read as a forecast of whether or where a film grows. Each surface is one small, ideal patch, which is taken to stay as it is. A rate is that of the most reactive site that was found, however scarce, so a face with few such sites can seem as reactive as one with many. Steps, grain boundaries, dirt, later reactions, the precursor's decomposition in the gas and the growth of nuclei are left out, so a ratio of first steps' rates isn't a film's selectivity. This method's transition states missed our check against measurements: r²SCAN+rVV10 put 18 of 19, mostly of small molecules on silicon and metals, lower against the gas than experiments do, and was off by 0.38 eV on average (76% of their mean size, or 3.7 decades in a rate at 250 °C), and rev-vdW-DF2 by 0.30 eV (59%). A second check judged r²SCAN+rVV10's mean errors by pass marks that we fixed beforehand. Its measurements are mostly of small molecules, and its desorptions mostly of weakly bound ones, near 200 K. The 55 free-energy barriers to desorption from metals were 22% off, mostly too high, which passes, but is no better than guessing one value for all (rev-vdW-DF2 was 30% off, mostly too low, and misses). Without Au and Ag r²SCAN+rVV10's error is 32%, which would miss. The 31 on bare oxides and graphite were 18% off, which passes (rev-vdW-DF2 was 29% off, and misses). The 20 prefactors of desorption were 1.5 decades off, mostly too high, which only just passes, but is no better than guessing one value for all. The 16 free-energy barriers to a first reaction on metals were 26% off, mostly too low, which misses (rev-vdW-DF2 was 26% off, mostly too low, and misses). The 14 free-energy barriers to a layer's decomposition on metals were 51% off, mostly too high, which misses, and is no better than guessing one value for all (rev-vdW-DF2 was 50% off, and misses). The worst was four times too high, in a perfect layer that left its fragments no free site, and 3 more layers gave no value. The 10 chances that a precursor reacts at a collision were 4.2 decades off, too high in 8, which misses, and is no better than guessing one value for all (rev-vdW-DF2 was 4.0 decades off, too high in 8, and misses). About half of those references are our estimates from the dose that saturates a face, whereas the calculation is for its best site. The 12 chances that H₂ or CH₄ reacts at a collision with a metal were 1.6 decades off, too high in 12, which passes (rev-vdW-DF2 was 1.0 decades off, too high in 10, and passes). The 43 full layers' densities were 27% off, which misses. On metals the outcome was right for 42 of 43 molecules that react on heating, and 18 of 27 that leave whole, which misses. Another 5 of its slowest cases hadn't ended. No rate was checked for a precursor of Mo, Ru or Hf, on a native oxide, or for any precursor on a layer. The Si₃N₄ slab isn't in its lowest form. The values here count from the slab as it was prepared, unless they say otherwise.", "definitions": "Energies are electronic ones, in eV, with no zero-point term. A binding energy, a top and a reaction energy count from the surface and the molecule apart, and are negative where they lie lower. A reaction's top is its highest saddle, or what stands in for one, and its products may lie higher still. Its barrier is that top above the whole molecule's bound state, as it's given. No barrier was searched between that state and the gas or a path's start, so the desorption barrier is taken as the binding's size. A reaction's values are those of the site where its path was followed, and its product may lie lower at another. A table of the fastest reaction's rates takes each method's own fastest at each temperature. But on a layer each reaction's way in from the gas was followed too, and gives the top where it's the harder step. A layer's loss counts from the intact layer, with any co-reactant apart. It's that of one of the better-held molecules, so a weaker one may go sooner, and the last ones later. A method that has no value for it is given r²SCAN+rVV10's in the fates. Those and the uptakes are a freshly dosed layer's, before any co-reactant. A star marks what is bound to the surface, and ·H a molecule or ligand that has taken up a hydrogen.", "rates": {"about": "Rates are by transition-state theory, from each named method's energies on r²SCAN+rVV10's structures, with a value for each temperature. The spread is the range of the methods' logarithms. rev-vdW-DF2 and optB88-vdW are close kin, so their agreement shows little. Gases are ideal, with their translation, rigid rotation, symmetry number and spin. Calculated vibrations are r²SCAN+rVV10's harmonic ones, of the whole molecule and of the surface's light atoms that it engages. A small imaginary one counts as real, and any under 50 cm⁻¹ is raised to that. Estimated vibrations come from a rule of ours, which turns a gas's rigid motions into soft vibrations and is fitted to calculated ones, so their prefactors are only typical ones. On 919 calculated states, most of them outside that fit, it misses the free energy's thermal part by 12% on average (about 13-fold in a rate at 280 °C), and by far more with bulky ligands, so it's shifted to match a like calculated state where there is one. For a bulky precursor that is bonded or reacting on an insulator's layer, that shift instead comes from fits of ours to how tightly its structure is held, made on about 4,000 calculated states. With each face left out in turn, they miss those states' thermal part by 5% on average (about threefold in a rate at 250 °C). They're less sure in the most crowded states, and at a top that is no saddle. On a conductor's layer the same fits are used, and are less sure, since they were made on insulators. They're corrected there by half of their mean miss on the clean face, for that precursor or else for others. Every site is taken to cover 0.2 nm², to match the calculated one, to ignore its neighbours and to trap each molecule that strikes it while it's empty. Desorption follows from that by detailed balance. “At once” marks a constant over kT/h, about 10¹³ s⁻¹, where this theory fails and no spread is given. A reaction's rate is how fast an unreacted site is converted for good, if that were its only reaction. A product can fall back until its by-product leaves, or until a further step uses it up, which is assumed to take a second. Only the time that a site spends unreacted is counted, so a rate can exceed that step's. A layer's group that leaves as a molecule counts as lost only once it's in the gas. An H atom that splits off an arriving molecule on a metal is assumed not to return. The rate includes the wait for a molecule, so it can't exceed the collisions, and methods that all reach that limit may still differ on the barrier. Tunnelling, other conformers and a weakly bound molecule's free gliding are left out, so the spread isn't the whole error. These are single steps on an ideal face, and not rates of growth.", "celsius": [150, 250, 350], "pressures_Pa": {"precursor": 10, "inhibitor": 100, "co-reactant": 100}}, "surfaces": {"TiN(100)": {"is": "bare TiN(100)", "work_function_eV": {"r²SCAN+rVV10": 2.79}}, "Si₃N₄": {"is": "amorphous Si₃N₄ with 4.3 NH₂ and 4.3 NH per nm²", "note": "This is one patch of 1.2 nm² of one glass, whose sites differ from each other and from other patches'. Its top has tetrahedra that share an edge, which may be unusually reactive.", "slab's_band_edges_from_the_vacuum_eV": {"r²SCAN+rVV10": {"highest_filled": -4.53, "lowest_empty": -0.76}, "HSE06-D3(BJ)": {"highest_filled": -5.15, "lowest_empty": -0.75}}}}, "precursor_on_the_clean_surfaces": {"TiN(100)": {"cell": "1.16 nm², 104 atoms before the gas, 3×3 k-points and 510 eV", "whole_molecule": {"held_by": "no bond or hydrogen bond, going by distances", "shortest_distances_Å": {"its H to the face's Ti": 2.2}, "bader_charge_of_the_bound_molecule_e": -0.08, "binding_energy_eV": {"r²SCAN+rVV10": -1.18, "rev-vdW-DF2": -0.95, "optB88-vdW": -1.2, "spread": "0.25 eV (21%)"}, "vibrations": "calculated", "desorption": {"log10_prefactor_per_second_at_250_C": 17.9, "log10_rate_constant_per_second": {"r²SCAN+rVV10": [4.9, 7.4, 9.0], "rev-vdW-DF2": [7.6, 9.6, 10.9], "optB88-vdW": [7.3, 8.9]}}}, "fastest_reaction_by_r²SCAN+rVV10_at_250_C": {"equation": "Ru(EtCp)(dmpd) → Ru(EtCp)* + dmpd*", "doubts": ["Some of these results are doubtful; see the notes after them."], "sort": "scission of its Ru–dmpd bond", "lengths_at_its_top_Å": {"Ru–C, parting": 4.51}, "bader_charge_of_the_gas's_atoms_at_its_end_e": -1.0, "reaction_energy_eV": {"r²SCAN+rVV10": -1.68, "rev-vdW-DF2": -1.23, "optB88-vdW": -1.62, "spread": "0.45 eV (27%)"}, "vibrations": "calculated", "log10_prefactor_per_second_at_250_C": 12.5, "notes_on_the_results": {"doubts": ["One of its bonds parts where no saddle was located, so its saddle is that of another stage.", "On its path the molecule comes near its periodic image, so the values include that contact.", "Its reaction energy is that of a lower form of the product, to which no way was calculated."]}}, "other_reactions": [{"equation": "Ru(EtCp)(dmpd) → C₁₄H₁₉Ru* + H*, by C–H scission, with the H going to the face's N", "r²SCAN+rVV10": {"reaction_energy_eV": -0.44}, "notes_on_the_results": {"doubts": ["At 250 °C its product mostly falls back."]}}, {"equation": "Ru(EtCp)(dmpd) → Ru(dmpd)* + EtCp*", "doubts": ["Some of these results are doubtful; see the notes after them."], "r²SCAN+rVV10": {"reaction_energy_eV": -2.13}, "notes_on_the_results": {"doubts": ["Another proposed path, which might be lower, came to nothing in DFT.", "On its path the molecule comes near its periodic image, so the values include that contact.", "Its reaction energy is that of a lower form of the product, to which no way was calculated."]}}, {"equation": "Ru(EtCp)(dmpd) → C₁₄H₁₉Ru* + H*, by C–H scission, on the face's metal atoms", "r²SCAN+rVV10": {"reaction_energy_eV": -0.71}}]}, "Si₃N₄": {"cell": "1.16 nm², 105 atoms before the gas, 1×1 k-points and 510 eV", "whole_molecule": {"held_by": "no bond or hydrogen bond, going by distances", "shortest_distances_Å": {"its C to the face's H": 2.32}, "bader_charge_of_the_bound_molecule_e": 0.0, "binding_energy_eV": {"r²SCAN+rVV10": -0.96, "rev-vdW-DF2": -0.83, "optB88-vdW": -1.12, "HSE06-D3(BJ)": -1.09, "ωB97M-V": -1.1, "spread": "0.29 eV (30%)"}, "vibrations": "calculated", "desorption": {"log10_prefactor_per_second_at_250_C": 18.1, "log10_rate_constant_per_second": {"r²SCAN+rVV10": [7.9, 9.9, 11.2], "rev-vdW-DF2": [9.5, 11.2, 12.3], "optB88-vdW": [6.1, 8.4, 9.9], "HSE06-D3(BJ)": [6.4, 8.7, 10.2], "ωB97M-V": [6.4, 8.6, 10.1], "spread": [3.4, 2.8, 2.4]}}}, "fastest_reaction_by_r²SCAN+rVV10_at_250_C": {"equation": "N–H* + Ru(EtCp)(dmpd) → N–Ru(EtCp)* + Hdmpd", "doubts": ["Its rate, and any one energy for its whole equation, let the by-product leave as the product takes its settled form, which has more bonds to the face. No barrier to that was searched for, so the rate is an upper limit.", "Some of these results are doubtful; see the notes after them."], "sort": "exchange of its dmpd with the face's N–H", "lengths_at_its_top_Å": {"N–H, parting": 1.01, "H–C, forming": 2.37, "Ru–N, forming": 3.11}, "vibrations": "calculated", "log10_prefactor_per_second_at_250_C": 13.5, "notes_on_the_results": {"doubts": ["Its saddle is very loose, or another motion's.", "On its path the molecule comes near its periodic image, so the values include that contact."]}}, "other_reactions": [{"equation": "N–H* + Ru(EtCp)(dmpd) → N–Ru(dmpd)* + EtCpH", "doubts": ["Some of these results are doubtful; see the notes after them."], "r²SCAN+rVV10": {"the_same_with_the_product_settled_to_a_lower_form_which_the_rates_do_not_use_eV": 1.32}, "notes_on_the_results": {"doubts": ["On its path the molecule comes near its periodic image, so the values include that contact."]}}]}}, "inhibitor_on_the_clean_surfaces": {"TiN(100)": {"cell": "1.16 nm², 104 atoms before the gas, 3×3 k-points and 510 eV", "whole_molecule": {"held_by": "1 bond between its N and the face's Ti", "shortest_distances_Å": {"its N to the face's Ti": 2.37}, "bader_charge_of_the_bound_molecule_e": -0.05, "binding_energy_eV": {"r²SCAN+rVV10": -1.35, "rev-vdW-DF2": -1.16, "optB88-vdW": -1.31, "spread": "0.19 eV (14%)"}, "vibrations": "calculated", "desorption": {"log10_prefactor_per_second_at_250_C": 17.6, "log10_rate_constant_per_second": {"r²SCAN+rVV10": [2.8, 5.7, 7.6], "rev-vdW-DF2": [5.0, 7.5, 9.1], "optB88-vdW": [3.2, 6.0, 7.9], "spread": [2.2, 1.8, 1.5]}}}, "fastest_reaction_by_r²SCAN+rVV10_at_250_C": {"equation": "aniline → NHPh* + H*, by N–H scission, with the H going to the face's N", "doubts": ["Some of these results are doubtful; see the notes after them."], "sort": "scission of its N–H bond at the face's N", "lengths_at_its_top_Å": {"N–H, parting": 1.37, "H–N, forming": 1.25}, "bader_charge_of_the_gas's_atoms_at_its_end_e": -0.31, "vibrations": "calculated and estimated", "log10_prefactor_per_second_at_250_C": 12.7, "notes_on_the_results": {"doubts": ["By r²SCAN+rVV10 at 250 °C its H could return within a second, so its rate holds only if that H is carried off."]}}, "other_reactions": [{"equation": "aniline → C₆H₆N* + H*, by C–H scission, on the face's metal atoms", "doubts": ["Some of these results are doubtful; see the notes after them."], "notes_on_the_results": {"doubts": ["Its reaction energy is that of a lower form of the product, to which no way was calculated."]}}, {"equation": "aniline → C₆H₆N* + H*, by C–H scission, with the H going to the face's N", "notes_on_the_results": {"doubts": ["At 250 °C its product mostly falls back."]}}]}, "Si₃N₄": {"cell": "1.16 nm², 105 atoms before the gas, 1×1 k-points and 510 eV", "whole_molecule": {"held_by": "1 hydrogen bond between its H and the face's N", "shortest_distances_Å": {"its H to the face's N": 2.11}, "bader_charge_of_the_bound_molecule_e": -0.02, "binding_energy_eV": {"r²SCAN+rVV10": -0.89, "rev-vdW-DF2": -0.82, "optB88-vdW": -0.97, "HSE06-D3(BJ)": -0.98, "ωB97M-V": -0.91, "spread": "0.16 eV (18%)"}, "vibrations": "calculated", "desorption": {"log10_prefactor_per_second_at_250_C": 17.1, "log10_rate_constant_per_second": {"r²SCAN+rVV10": [7.8, 9.6, 10.8], "rev-vdW-DF2": [8.7, 10.3, 11.4], "optB88-vdW": [6.8, 8.8, 10.1], "HSE06-D3(BJ)": [6.8, 8.8, 10.1], "ωB97M-V": [7.6, 9.4, 10.7], "spread": [1.9, 1.5, 1.3]}}}, "fastest_reaction_by_r²SCAN+rVV10_at_250_C": {"equation": "aniline → NHPh* + H*, by N–H scission, opening one of the face's Si–N bonds", "sort": "scission of its N–H bond", "lengths_at_its_top_Å": {"N–H, parting": 1.36, "N–Si, parting": 1.89, "H–N, forming": 1.26, "N–Si, forming": 2.05}, "bader_charge_of_the_gas's_atoms_at_its_end_e": -0.46, "vibrations": "calculated", "log10_prefactor_per_second_at_250_C": 11.9}, "other_reactions": [{"equation": "NH₂* + aniline → NHPh* + NH₃", "r²SCAN+rVV10": {"reaction_energy_with_the_by_product_in_the_gas_eV": -0.27}}]}}, "inhibitor_layers": {"TiN(100)": {"form": "a layer of C₆H₆N from aniline, held by N–Ti bonds (aniline → C₆H₆N* + ½ H₂)", "doubts": ["Some of these results are doubtful; see the notes after them."], "molecules_in_the_cell": 8, "height_Å": 6.5, "bonds_to_the_face": {"N–Ti": {"for_each_molecule": 1.0, "mean_Å": 1.97}}, "share_of_the_face_hidden_from_above": 0.92, "widest_opening_from_above_Å": 0.9, "widest_opening_with_one_missing_Å": 2.0, "energy_of_adding_the_first_eV": {"r²SCAN+rVV10": -1.27, "rev-vdW-DF2": -0.99, "optB88-vdW": -1.19, "spread": "0.28 eV (22%)"}, "loss_by_H₂": {"equation": "C₆H₆N* + H₂ → aniline + H*", "note": "In r²SCAN+rVV10 its top is crossed far faster than this, and the rate is set by the escape of what leaves.", "reaction_energy_with_the_by_product_adsorbed_eV": {"r²SCAN+rVV10": -0.02, "rev-vdW-DF2": 0.06, "optB88-vdW": 0.09, "spread": "0.11 eV"}, "reaction_energy_with_the_by_product_in_the_gas_eV": {"r²SCAN+rVV10": 1.66, "rev-vdW-DF2": 1.6, "optB88-vdW": 1.86, "spread": "0.26 eV (16%)"}, "vibrations": "calculated", "log10_rate_per_molecule_per_second": {"r²SCAN+rVV10": [-11.3, -7.4, -4.8], "rev-vdW-DF2": [-10.7, -6.9], "optB88-vdW": [-13.8, -9.4, -6.5]}}, "notes_on_the_results": {"doubts": ["The program warned of the cell with 4 molecules (density in vacuum).", "The program warned of the cell with 5 molecules (density in vacuum).", "The program warned of the cell with 6 molecules (density in vacuum).", "The program warned of the cell with 7 molecules (density in vacuum).", "The program warned of the cell with 8 molecules (density in vacuum).", "The program warned of the cell with 9 molecules (density in vacuum).", "The program warned of the layer with a hole (density in vacuum)."]}}, "Si₃N₄": {"no_layer": "No layer was built, since by r²SCAN+rVV10 the whole molecule leaves within a second even at 100 °C, and no reaction that was found would leave a lasting product within an hour at 1 kPa and up to 400 °C."}}, "precursor_on_a_full_layer": {"TiN(100)": {"cell": "1.78 nm², with 264 atoms in the slab and its layer, 2×2 k-points and a cutoff of 510 eV", "not_searched": ["The clean face's reaction Ru(EtCp)(dmpd) → C₁₄H₁₉Ru* + H*, by C–H scission, on the face's metal atoms wasn't searched here.", "The clean face's reaction Ru(EtCp)(dmpd) → C₁₄H₁₉Ru* + H*, by C–H scission, with the H going to the face's N wasn't searched here."], "whole_molecule": {"held_by": "no bond or hydrogen bond, going by distances", "shortest_distances_Å": {"its Ru to an inhibitor's H": 2.91}, "bader_charge_of_the_bound_molecule_e": 0.01, "binding_energy_eV": {"r²SCAN+rVV10": -0.55, "rev-vdW-DF2": -0.48, "optB88-vdW": -0.7, "spread": "0.22 eV (40%)"}, "vibrations": "estimated", "desorption": {"log10_rate_constant_per_second": {"r²SCAN+rVV10": ["at once", "at once", "at once"], "rev-vdW-DF2": ["at once", "at once", "at once"], "optB88-vdW": [11.9, "at once", "at once"]}}}}}, "precursor_on_a_layer_with_one_molecule_missing": {"TiN(100)": {"cell": "1.78 nm², with 251 atoms in the slab and its layer, 2×2 k-points and a cutoff of 510 eV", "not_searched": ["The clean face's reaction Ru(EtCp)(dmpd) → C₁₄H₁₉Ru* + H*, by C–H scission, on the face's metal atoms wasn't searched here.", "The clean face's reaction Ru(EtCp)(dmpd) → C₁₄H₁₉Ru* + H*, by C–H scission, with the H going to the face's N wasn't searched here.", "The products of scission of its Ru–EtCp bond didn't keep their bonds as DFT relaxed them."], "whole_molecule": {"held_by": "no bond or hydrogen bond, going by distances", "shortest_distances_Å": {"its Ru to an inhibitor's H": 3.07}, "height_of_its_Ru_above_the_undisturbed_layer's_highest_heavy_atom_Å": 2.3, "bader_charge_of_the_bound_molecule_e": 0.0, "binding_energy_eV": {"r²SCAN+rVV10": -0.76, "rev-vdW-DF2": -0.66, "optB88-vdW": -0.95, "spread": "0.29 eV (38%)"}, "vibrations": "estimated", "desorption": {"log10_prefactor_per_second_at_250_C": 18.9, "log10_rate_constant_per_second": {"r²SCAN+rVV10": [11.2, 12.7, "at once"], "rev-vdW-DF2": [12.3, "at once", "at once"], "optB88-vdW": [8.9, 10.8, 12.1], "spread": [3.4, null, null]}}}}}, "comparison": {"about": "These are calculated steps on ideal slabs, and no forecast of whether or where a film grows, even where the methods agree. A rule that we built on such steps called 22 of 50 published cases of selective deposition rightly (44%), where always saying “no selectivity” gets 25. What follows comes from the same states as the rates above. The precursor's uptake is how often an empty site gains it for at least a second. Where the bound molecule stays that long, every collision is assumed to count, less any that a calculated saddle before that state turns back. Otherwise it's the collisions times the chance of its likeliest reaction that leaves its central atom there. It has a range where a product can fall back or carry that atom off, or where the whole molecule, if it ignored its neighbours, would fill most sites but leaves within a second, as the further step that uses that state up takes a second or no time. Where r²SCAN+rVV10 has a by-product leave within that second, its calculated exit is the further step, and gives no range. By our own criterion the inhibitor stays where a lone molecule takes the layer's form within 100 s at 100 Pa, and then can't return to the gas within a second. A form that loses an H to a metal, or an acidic one to a bare metallic nitride's N or a metal's adsorbed O (whose hop to the metal is assumed), stays instead unless it's over 0.2 eV uphill in free energy, with that H adsorbed or gone as H₂ at 0.1 Pa, and always where we lack the H's energy. The layer is then taken to be complete, unless heat removes one of its molecules, or takes one over the top of a scission on a metal (other than a β hydrogen's), within a second, which may only thin it, and the precursor then has no rate. Nor has it where a form that wouldn't last crosses such a top, or loses one of two fragments other than H, sooner than it returns to the gas. Otherwise, where no form stays the surface is taken to be clean, though a few molecules may still break there, and where only another form does, whose layer wasn't calculated, the precursor has no rate. A layer is full by our own cut-off on what a further molecule gains, and a missing molecule's site is as it was before the inhibitor came. Further bonds, cross-links and reactions of a molecule's leftover ligands are left out, and only a few sorts of loss were searched. A form that has given off a by-product is assumed not to return, though on a hydroxylated oxide it might, by taking a neighbouring OH's proton.", "the_inhibitor's_fate": {"TiN(100)": {"note": "These leave out its decomposition, which has no calculated rate.", "r²SCAN+rVV10": ["stays unless it decomposes", "stays unless it decomposes", "stays unless it decomposes"], "rev-vdW-DF2": ["stays unless it decomposes", "stays unless it decomposes", "stays unless it decomposes"], "optB88-vdW": ["stays unless it decomposes", "stays unless it decomposes", "stays unless it decomposes"]}, "Si₃N₄": {"r²SCAN+rVV10": ["reacts too slowly to stay", "reacts too slowly to stay", "reacts too slowly to stay"], "rev-vdW-DF2": ["reacts too slowly to stay", "reacts too slowly to stay", "reacts too slowly to stay"], "optB88-vdW": ["reacts too slowly to stay", "reacts too slowly to stay", "reacts too slowly to stay"], "HSE06-D3(BJ)": ["reacts too slowly to stay", "reacts too slowly to stay", "reacts too slowly to stay"], "ωB97M-V": ["reacts too slowly to stay", "reacts too slowly to stay", "reacts too slowly to stay"]}}, "log10_of_the_precursor's_uptake_on_TiN(100)_over_that_on_Si₃N₄": {"without the inhibitor": {"r²SCAN+rVV10": ["4.3 to 6.9", "2.3 to 4.5", "1.5 to 3.3"], "rev-vdW-DF2": ["0.5 to 3.8", "0.0 to 2.6", "-0.3 to 2.1"], "optB88-vdW": [2.3, 0.8, 0.0], "spread": [4.6, 3.7, 3.3]}}, "at_250_C": {"the inhibitor": "By r²SCAN+rVV10, on TiN(100) the inhibitor stays unless it decomposes, and on Si₃N₄ it reacts too slowly to stay. On TiN(100) the layer's form lasts only if the H that it loses is carried off. On TiN(100) no rate is given for the layer's loss by heat.", "without the inhibitor": "By r²SCAN+rVV10, on TiN(100) the precursor is taken up by reacting (Ru(EtCp)(dmpd) → Ru(EtCp)* + dmpd*), at about 10^-3 s⁻¹, or at about 10^0 s⁻¹ if the product of another path (Ru(EtCp)(dmpd) → C₁₄H₁₉Ru* + H*, by C–H scission, with the H going to the face's N), which can fall back, is used up at once. On TiN(100) part of that reaction's way has no calculated top, so the rate may be too high. On Si₃N₄ the precursor is taken up by reacting (N–H* + Ru(EtCp)(dmpd) → N–Ru(EtCp)* + Hdmpd), at about 10^-5 s⁻¹. On Si₃N₄ part of that reaction's way has no calculated top, so the rate may be too high. On Si₃N₄ that reaction may have an easier way than the one that is given, so the rate may be too low. Its calculated uptake is at least tenfold faster on TiN(100) by r²SCAN+rVV10, but left undecided between the two by rev-vdW-DF2, but within tenfold on the two by optB88-vdW."}}, "run_times": {"about": "Measured hours of all the calculations that this pair draws on, most of which other records share. A card is a GPU.", "programs": ["dft", "dft", "PET-MAD-S 1.6.0", "simple-dftd3 1.7"], "r²SCAN+rVV10": {"core_hours": 1703.32, "card_hours": 1.51}, "rev-vdW-DF2": {"core_hours": 202.6}, "optB88-vdW": {"core_hours": 198.19}, "HSE06-D3(BJ)": {"core_hours": 3.05, "card_hours": 0.1}, "ωB97M-V": {"core_hours": 9.23, "card_hours": 0.21}, "searches, and other runs": {"core_hours": 846.88, "card_hours": 0.27}}}